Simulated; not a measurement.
{"formula": "C10H10Cl2N2", "space_group": "C2/c", "property": "effective masses", "method": {"name": "r²SCAN+rVV10 without spin–orbit coupling or phonons, as the bare bands' conductivity masses, averaged over each edge's carriers at 300 K", "program": "The DFT code and BoltzTraP2 26.3.1"}, "notes": ["A carrier's mass is the harmonic mean over directions.", "The distance to the next band is the least at one k-point, among the states within 0.1 eV of the edge.", "Coordinates of k are in the reciprocal axes of the conventional cell.", "The remaining notes are on the crystal's structure and ground state.", "In a crystal of molecules, the gap in r²SCAN+rVV10 was typically 35 to 45% narrower than by G₀W₀ in our tests."], "values": {"electron_mass_mₑ": 8.4, "electron_masses_by_direction_mₑ": {"at 9° from the normal to the bc plane": 6.8, "along b": 7.3, "at 9° from c": 14}, "electron_density_of_states_mass_mₑ": 8.9, "effective_density_of_conduction_states_at_300_K_per_cm3": 6.7e+20, "conduction_bottom_at": "near k = (0.17, 0, −0.32)", "distance_to_the_next_conduction_band_eV": 0.0, "hole_mass_mₑ": 9.9, "hole_masses_by_direction_mₑ": {"at 12° from the normal to the bc plane": 4.0, "at 12° from c": 32, "along b": 42}, "hole_density_of_states_mass_mₑ": 14, "effective_density_of_valence_states_at_300_K_per_cm3": 1.4e+21, "valence_top_at": "near k = (0.1, 0, 0.37)", "distance_to_the_next_valence_band_eV": 0.0}, "structure": {"cell": {"a": 12.609, "b": 12.094, "c": 6.89, "beta": 113.16}, "sites": [["C", "4e", 0, 0.0773, 0.25], ["C", "4e", 0, 0.1992, 0.25], ["C", "8f", 0.0875, 0.3719, 0.228], ["C", "8f", 0.0904, 0.2581, 0.2288], ["C", "8f", 0.1008, 0.0961, 0.802], ["C", "8f", 0.1031, 0.0178, 0.3037], ["H", "4e", 0, 0.5105, 0.25], ["H", "4e", 0, 0.765, 0.25], ["H", "8f", 0.1522, 0.4244, 0.2093], ["H", "8f", 0.1626, 0.2174, 0.2102], ["H", "8f", 0.1764, 0.1482, 0.8457], ["H", "8f", 0.1858, 0.0588, 0.3466], ["N", "4e", 0, 0.4249, 0.25], ["N", "4e", 0, 0.8508, 0.25], ["Cl", "8f", 0.1524, 0.3625, 0.7772]], "relaxed_in": "r²SCAN+rVV10", "starting_structure": "a measured one from the Crystallography Open Database"}, "ground_state": {"method": "r²SCAN+rVV10", "program": "dft", "energy_above_hull_meV_per_atom": 222, "magnetic_order": "none"}, "notes_on_the_results": {"on_the_method": {"known_error": "We have no test on crystals of molecules or on bands as narrow as its electrons' and holes', whose masses depend strongly on the functional, and whose real carriers often hop as small polarons."}}, "run_times": {"this_property": ["r²SCAN+rVV10 single point with band energies, 6 runs (48 atoms, 18 k-points): from 12 s (bands at 2 k-points) to 52 s (bands at 320 k-points) on 16 vCPUs (Intel Xeon), summing to 3.2 min.", "BoltzTraP2, band interpolation and Boltzmann transport (48 atoms, 12 bands, 392 irreducible k-points): 6 s on 4 vCPUs (Intel Xeon).", "Together these used 51 vCPU-minutes."]}}